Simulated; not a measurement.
{"material": "amorphous BeSiO₃ on 4H-SiC", "family": "amorphous insulators on GaN and silicon carbide", "design": {"channel": "4H-SiC", "host": "Be", "guest": "Si", "share": 0.5, "nitrogen": 0}, "what": "one cell of amorphous BeSiO₃", "formula": "Be26O78Si26", "method": "Quenched from the melt with the learned potential PET-MAD, which also gave the vibrations, and relaxed with its cell in r²SCAN (our DFT code). The gap with vibrations is from one snapshot, so its difference from the gap at rest is noisy. A gap is at Γ. It passes over one filled level for every 20 anions, and up to as many empty ones that are spread over fewer than ten atoms. The optical permittivity is from r²SCAN in VASP.", "check_against_measurements": {"summary": "Barriers for holes were compared with 18 photoemission values from three groups, mostly of simple oxides on GaN. A change of insulator within one group's values was 0.63 eV off, against 1.03 eV for predicting no change, but among the metal oxides alone it was hardly better than predicting no change. Barriers for electrons failed the same check (1.6 eV off, no better than no change), and oxynitrides, the interface's own dipole and the other properties are unchecked.", "properties": {"barrier for holes": {"bar": "missed, with an error in a change of 0.63 eV, where 0.5 was allowed and predicting no change gives 1.03", "least_change_taken_as_resolved": "0.65 eV"}}, "failed": {"barrier for electrons": "an error in a change of 1.63 eV, against a bar of 0.50 and 1.60 for predicting no change"}}, "known_limit": "Against 12 measured cases on GaN and SiC, ten of this method's conduction edges were within about 0.8 eV, as often high as low. MgO's was about 3 eV too low, and that of an oxide of Al and Ti 1.5 eV too high. So a change in the barrier for electrons between insulators was no better than predicting none.", "caveats": ["By our own rule, a cell is partly crystallised if its cations' strongest Bragg peak is over half a perfect crystal's. Glassy ones have 0.15 to 0.4 of it, and some lie between.", "The hybrid's gaps of these glasses can miss those of real films by about 2 eV either way. Silica's is 9.9 eV against a measured 8.9 (Afanas'ev and Stesmans, 2000), and MgO's barriers on GaN are 2.3 eV for holes and 0.1 for electrons, against a measured 1.2 and 2.8 (Supardan and colleagues, 2019)."], "quench_ps": 14.4, "partly_crystallised": false, "density_g_cm3": 2.289, "optical_permittivity_zz": 2.31, "gap_ev": {"r2scan": 5.5, "hse06": 6.639, "dielectric_dependent_pbe0": 9.263, "dielectric_dependent_pbe0_with_vibrations": 8.638}, "cations": {"Be": {"anions_around": 3.192, "median_bond_angstrom": 1.578}, "Si": {"anions_around": 4.0, "median_bond_angstrom": 1.621}}, "largest_force_left_ev_angstrom": 0.016, "structure_from_learned_potential": {"lattice_angstrom": [[11.736, 0.0, 0.0], [0.0, 11.736, 0.0], [0.0, 0.0, 11.736]], "sites_fractional": [["Be", 0.405, 0.6058, 0.6971], ["Be", 0.2848, 0.4642, 0.1887], ["Si", 0.5699, 0.0088, 0.5375], ["O", 0.2673, 0.7637, 0.2808], ["O", 0.0091, 0.3118, 0.0404], ["Be", 0.9244, 0.8689, 0.4128], ["Si", 0.9938, 0.4235, 0.7649], ["Be", 0.2647, 0.9919, 0.5756], ["O", 0.2961, 0.201, 0.4153], ["O", 0.1794, 0.9011, 0.9197], ["O", 0.9318, 0.5435, 0.7724], ["Be", 0.723, 0.6826, 0.9108], ["O", 0.5601, 0.3674, 0.8396], ["O", 0.2653, 0.303, 0.6126], ["O", 0.7243, 0.2906, 0.03], ["O", 0.4396, 0.5312, 0.9301], ["O", 0.6582, 0.5737, 0.9009], ["Si", 0.2567, 0.8974, 0.3209], ["Si", 0.7071, 0.6066, 0.1971], ["O", 0.3357, 0.1842, 0.1913], ["Be", 0.3449, 0.5623, 0.0034], ["O", 0.6911, 0.1872, 0.8348], ["O", 0.7653, 0.0921, 0.335], ["O", 0.9264, 0.7297, 0.6364], ["O", 0.1742, 0.9647, 0.2306], ["Be", 0.4717, 0.9126, 0.3602], ["O", 0.7028, 0.6002, 0.3388], ["O", 0.8428, 0.9351, 0.6894], ["O", 0.5344, 0.8959, 0.051], ["Si", 0.2552, 0.4394, 0.6], ["O", 0.148, 0.7032, 0.1037], ["O", 0.9954, 0.9117, 0.5233], ["O", 0.4045, 0.7391, 0.6586], ["Be", 0.1973, 0.2095, 0.5422], ["O", 0.2974, 0.5245, 0.7101], ["O", 0.8345, 0.6346, 0.1584], ["Si", 0.0348, 0.2104, 0.3639], ["O", 0.0397, 0.0694, 0.369], ["O", 0.2828, 0.1015, 0.8546], ["Be", 0.4163, 0.2001, 0.475], ["Be", 0.051, 0.378, 0.5446], ["O", 0.331, 0.58, 0.1443], ["Si", 0.7187, 0.9642, 0.3336], ["Be", 0.9352, 0.5606, 0.1552], ["O", 0.9098, 0.2566, 0.3387], ["O", 0.9889, 0.4611, 0.217], ["O", 0.342, 0.9697, 0.6793], ["Be", 0.6142, 0.3394, 0.5209], ["Si", 0.7751, 0.2286, 0.3466], ["Be", 0.2202, 0.509, 0.8184], ["O", 0.0987, 0.0902, 0.9894], ["Be", 0.7253, 0.202, 0.586], ["Si", 0.2137, 0.0347, 0.9473], ["Be", 0.0991, 0.9997, 0.4866], ["O", 0.6272, 0.474, 0.5228], ["Be", 0.3706, 0.0475, 0.1718], ["O", 0.9444, 0.9053, 0.9409], ["O", 0.9981, 0.8595, 0.3087], ["Si", 0.2662, 0.2503, 0.2907], ["O", 0.9339, 0.3093, 0.8254], ["O", 0.1949, 0.4112, 0.1206], ["O", 0.7952, 0.8778, 0.4002], ["O", 0.059, 0.7181, 0.8951], ["Si", 0.8551, 0.6475, 0.7225], ["O", 0.5898, 0.9675, 0.398], ["Si", 0.0585, 0.4144, 0.1083], ["O", 0.1696, 0.0816, 0.5695], ["Be", 0.3708, 0.0839, 0.7621], ["Be", 0.3832, 0.8606, 0.7377], ["O", 0.6283, 0.281, 0.6443], ["Si", 0.6051, 0.0052, 0.1061], ["Be", 0.4611, 0.2138, 0.1484], ["O", 0.5243, 0.5542, 0.7219], ["O", 0.4867, 0.3123, 0.4489], ["O", 0.4787, 0.1585, 0.7622], ["Si", 0.4161, 0.424, 0.4036], ["O", 0.686, 0.0652, 0.0182], ["O", 0.5201, 0.3208, 0.1278], ["O", 0.3565, 0.7736, 0.0666], ["O", 0.413, 0.8602, 0.8639], ["Si", 0.5802, 0.2476, 0.7719], ["O", 0.0209, 0.5394, 0.0315], ["O", 0.7204, 0.2676, 0.4664], ["O", 0.221, 0.9246, 0.4515], ["O", 0.6767, 0.9376, 0.203], ["O", 0.4289, 0.8186, 0.4354], ["Si", 0.4026, 0.881, 0.9955], ["Si", 0.6038, 0.5692, 0.4248], ["O", 0.4971, 0.5202, 0.3493], ["O", 0.0555, 0.8803, 0.7394], ["Si", 0.9517, 0.8657, 0.648], ["Si", 0.2752, 0.7087, 0.1561], ["Si", 0.7477, 0.1744, 0.9594], ["O", 0.0803, 0.2636, 0.4823], ["O", 0.6134, 0.699, 0.1606], ["O", 0.5064, 0.0886, 0.1516], ["Si", 0.0358, 0.9757, 0.2513], ["Si", 0.5502, 0.505, 0.8554], ["O", 0.3244, 0.3859, 0.2972], ["O", 0.9626, 0.3656, 0.6389], ["O", 0.6733, 0.4825, 0.145], ["O", 0.5695, 0.6694, 0.5189], ["O", 0.131, 0.2473, 0.2699], ["O", 0.8265, 0.7243, 0.8354], ["O", 0.8423, 0.1689, 0.6458], ["O", 0.5555, 0.8874, 0.6031], ["O", 0.4624, 0.0892, 0.5192], ["Be", 0.9606, 0.2507, 0.943], ["Be", 0.9073, 0.2602, 0.7014], ["O", 0.723, 0.795, 0.9854], ["O", 0.379, 0.9592, 0.2792], ["Si", 0.1114, 0.6349, 0.9889], ["O", 0.1223, 0.4308, 0.8036], ["O", 0.3291, 0.9951, 0.0435], ["Be", 0.7981, 0.0459, 0.6517], ["O", 0.2284, 0.5788, 0.9345], ["Be", 0.9742, 0.0474, 0.022], ["Be", 0.6332, 0.7892, 0.0759], ["Si", 0.6544, 0.3487, 0.1348], ["Be", 0.6293, 0.56, 0.6338], ["O", 0.9623, 0.0268, 0.1523], ["O", 0.6835, 0.0675, 0.5818], ["O", 0.7438, 0.601, 0.6647], ["O", 0.8825, 0.1421, 0.9602], ["O", 0.3512, 0.4846, 0.5067], ["Be", 0.8348, 0.8283, 0.9238], ["O", 0.7042, 0.29, 0.2494], ["Si", 0.0574, 0.8557, 0.8748], ["O", 0.1326, 0.4755, 0.5543], ["Si", 0.4873, 0.7777, 0.5508]]}, "structure_after_r2scan": {"lattice_angstrom": [[11.844, 0.052, -0.237], [0.052, 11.55, -0.215], [-0.237, -0.215, 11.742]], "sites_fractional": [["Be", 0.4069, 0.6121, 0.6963], ["Be", 0.2881, 0.4543, 0.1747], ["Si", 0.5705, 0.0077, 0.532], ["O", 0.2655, 0.7621, 0.2792], ["O", 0.9923, 0.317, 0.0578], ["Be", 0.9237, 0.8656, 0.4029], ["Si", 0.9991, 0.4277, 0.7702], ["Be", 0.2599, 0.9939, 0.5724], ["O", 0.2891, 0.1977, 0.4095], ["O", 0.1776, 0.903, 0.9188], ["O", 0.9287, 0.5454, 0.7783], ["Be", 0.7317, 0.6855, 0.9248], ["O", 0.5651, 0.3719, 0.8378], ["O", 0.2643, 0.3077, 0.6072], ["O", 0.7153, 0.2894, 0.0322], ["O", 0.4489, 0.5365, 0.9367], ["O", 0.665, 0.5777, 0.909], ["Si", 0.2544, 0.8988, 0.3183], ["Si", 0.7176, 0.5961, 0.2239], ["O", 0.3341, 0.1814, 0.1897], ["Be", 0.3518, 0.5704, 0.0013], ["O", 0.6844, 0.1808, 0.8335], ["O", 0.7584, 0.0903, 0.3301], ["O", 0.9215, 0.7253, 0.638], ["O", 0.1676, 0.9619, 0.228], ["Be", 0.4673, 0.9113, 0.3561], ["O", 0.7053, 0.5732, 0.3603], ["O", 0.8443, 0.9358, 0.6814], ["O", 0.5275, 0.9011, 0.0316], ["Si", 0.2534, 0.4456, 0.5941], ["O", 0.1479, 0.7056, 0.0955], ["O", 0.9944, 0.9046, 0.5176], ["O", 0.4021, 0.7424, 0.6513], ["Be", 0.1938, 0.2123, 0.5375], ["O", 0.3017, 0.5304, 0.7059], ["O", 0.8495, 0.6178, 0.2089], ["Si", 0.0297, 0.2114, 0.3572], ["O", 0.033, 0.0682, 0.3658], ["O", 0.2797, 0.1025, 0.857], ["Be", 0.4103, 0.1962, 0.4677], ["Be", 0.0498, 0.3816, 0.5471], ["O", 0.3283, 0.5757, 0.1406], ["Si", 0.7142, 0.9604, 0.329], ["Be", 0.9568, 0.5629, 0.2224], ["O", 0.9028, 0.2582, 0.3356], ["O", 0.0486, 0.4809, 0.2202], ["O", 0.3387, 0.9724, 0.6761], ["Be", 0.6038, 0.3333, 0.5222], ["Si", 0.7695, 0.2293, 0.3476], ["Be", 0.2288, 0.5157, 0.8119], ["O", 0.0971, 0.0971, 0.988], ["Be", 0.7239, 0.2034, 0.5868], ["Si", 0.2116, 0.0392, 0.948], ["Be", 0.0947, 0.9993, 0.4834], ["O", 0.6114, 0.4691, 0.5338], ["Be", 0.3713, 0.0456, 0.1701], ["O", 0.95, 0.9108, 0.9373], ["O", 0.992, 0.856, 0.2979], ["Si", 0.2584, 0.2469, 0.2848], ["O", 0.9453, 0.3126, 0.8299], ["O", 0.2074, 0.3899, 0.098], ["O", 0.7951, 0.8726, 0.3899], ["O", 0.0571, 0.7174, 0.887], ["Si", 0.8516, 0.6493, 0.7259], ["O", 0.5892, 0.9608, 0.391], ["Si", 0.0734, 0.4193, 0.0958], ["O", 0.1647, 0.0854, 0.5679], ["Be", 0.364, 0.0875, 0.7634], ["Be", 0.3721, 0.8596, 0.7335], ["O", 0.6209, 0.2745, 0.643], ["Si", 0.599, 0.003, 0.0956], ["Be", 0.4576, 0.2139, 0.1508], ["O", 0.5255, 0.5627, 0.7294], ["O", 0.4795, 0.3083, 0.4443], ["O", 0.4699, 0.1637, 0.7618], ["Si", 0.4094, 0.4228, 0.4004], ["O", 0.6855, 0.063, 0.0187], ["O", 0.5133, 0.3228, 0.1273], ["O", 0.3576, 0.7716, 0.0696], ["O", 0.3919, 0.8467, 0.8599], ["Si", 0.5759, 0.247, 0.7703], ["O", 0.0422, 0.525, 0.0049], ["O", 0.7175, 0.2688, 0.4683], ["O", 0.2171, 0.9265, 0.4477], ["O", 0.6761, 0.9292, 0.192], ["O", 0.4231, 0.824, 0.4334], ["Si", 0.3957, 0.8762, 0.9917], ["Si", 0.5971, 0.5617, 0.4336], ["O", 0.4923, 0.5157, 0.3493], ["O", 0.0549, 0.881, 0.7349], ["Si", 0.9506, 0.8631, 0.6415], ["Si", 0.2741, 0.7076, 0.1529], ["Si", 0.7429, 0.1719, 0.9594], ["O", 0.0774, 0.2681, 0.4767], ["O", 0.6444, 0.7079, 0.1934], ["O", 0.5083, 0.088, 0.1556], ["Si", 0.0311, 0.973, 0.2453], ["Si", 0.5549, 0.5113, 0.8611], ["O", 0.3166, 0.3838, 0.2926], ["O", 0.9676, 0.3653, 0.6423], ["O", 0.6733, 0.4844, 0.1483], ["O", 0.5647, 0.6727, 0.5157], ["O", 0.1233, 0.2418, 0.2639], ["O", 0.8198, 0.7317, 0.8376], ["O", 0.8405, 0.1728, 0.6496], ["O", 0.5572, 0.8902, 0.6009], ["O", 0.4621, 0.0868, 0.5112], ["Be", 0.9553, 0.2555, 0.9504], ["Be", 0.9138, 0.2618, 0.7042], ["O", 0.7541, 0.79, 0.015], ["O", 0.3739, 0.9602, 0.2767], ["Si", 0.1173, 0.6335, 0.9768], ["O", 0.1296, 0.4394, 0.7961], ["O", 0.3249, 0.9948, 0.0435], ["Be", 0.7981, 0.0483, 0.6496], ["O", 0.2396, 0.5908, 0.9258], ["Be", 0.9752, 0.0486, 0.0167], ["Be", 0.6959, 0.798, 0.1266], ["Si", 0.647, 0.3489, 0.1363], ["Be", 0.6269, 0.5536, 0.6454], ["O", 0.9597, 0.0275, 0.1455], ["O", 0.6857, 0.0668, 0.5742], ["O", 0.7416, 0.5976, 0.6659], ["O", 0.8776, 0.1448, 0.9579], ["O", 0.3448, 0.4875, 0.5011], ["Be", 0.8458, 0.8287, 0.9342], ["O", 0.6954, 0.2912, 0.2522], ["Si", 0.058, 0.8565, 0.8692], ["O", 0.1291, 0.4822, 0.5517], ["Si", 0.4829, 0.7812, 0.5482]]}, "run_times": ["r²SCAN and HSE06 on the channel's crystal in our DFT code (8 atoms): 8 s on 16 vCPUs (Intel Xeon).", "melt, quench and vibrations of the glass with PET-MAD, 6 runs (130 atoms): 3,384 to 3,526 s each on 4 vCPUs (AMD EPYC).", "r²SCAN relaxation of the glass in our DFT code, 6 runs (130 atoms): 120 to 765 s each on 16 vCPUs (AMD EPYC, Intel Xeon).", "levels of the glass in our DFT code, once with HSE06 and twice with dielectric-dependent PBE0, 6 runs (130 atoms): 273 to 659 s each on 16 vCPUs (AMD EPYC, Intel Xeon).", "melt and quench of the insulator on the channel with PET-MAD, 10 runs (300 atoms): 1,298 to 2,126 s each on 16 vCPUs (AMD EPYC).", "r²SCAN relaxation of the stack in our DFT code, 10 runs (396 atoms): 150 to 310 s each on 16 vCPUs (AMD EPYC, Intel Xeon)."]}